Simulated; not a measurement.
{"fragment": "OH", "formula": "HO", "covered_by": "CH2CHCH2*, 3 in the cell, or 2.9 a nm²", "face": "Ir(111)", "about": "Part of a network of reactions for the thermal atomic layer deposition of Ir on itself. The slab was cut from the crystal at rev-vdW-DF2's lattice (a = 3.859 Å), and is 11.1 Å thick, with its lowest 67% of atoms held. In rev-vdW-DF2's tests of this slab with Cl, CO and an adatom, a finer k-mesh than the energies' moved an energy of adsorption by up to 0.02 eV (1.0%), a wider cell (where the site was the same) by 0.05 eV (2.3%), and more held layers by 0.06 eV (2.9%), where the percentages are of those energies' mean size.", "method": "Plane-wave PAW DFT in our DFT code. rev-vdW-DF2 made the structures and vibrations, from starts that learned potentials proposed, and r²SCAN+rVV10, optB88-vdW and RPBE are single points on those structures. optB88-vdW is close kin to rev-vdW-DF2, so their agreement shows little. RPBE has no dispersion, so it binds large fragments too weakly, to the slab and to each other. A star marks what is adsorbed. Energies are electronic, with no zero-point energy unless they say so. PET-MAD ran with D3 dispersion. The slab is Ir96, with its lowest 64 atoms held, in a cell of 1.03 nm² by 27.5 Å, with a dipole correction. Its k-mesh is 2×2 shifted for structures and 3×3 shifted for energies, which are extrapolated from a Gaussian smearing of 0.2 eV. Each energy had a search for lower electronic states. rev-vdW-DF2's also tested for a magnet, and the other methods have spin only where it found one. In a bond or a structure the slab's atoms are marked (s) and the layer's (l), and z is from the slab's highest atom under the layer alone. Atoms count as bonded within 1.22 times the sum of their covalent radii plus 0.1 Å, and hollows of different stacking aren't told apart. Wavenumbers are with the slab held still, so by the reduced mass the stretch of a bond to one of its atoms is too low, by up to about half where that atom is much the lighter. The layer is held still too, so the stretch of a heavy atom's bond to one of its light atoms can be several times too low. The layer's copies are spectators, and whatever the equation names is added to them. Every structure has that same count, which stay whole on the slab but are arranged anew, and its energy is taken against the layer alone, as its own search arranged it, which needn't be the lowest way. What is added can squeeze the spectators into the rest of a small cell, which can cost more than on a wide face at this coverage. Only a metal atom that is added, bare or in a complex, may bond to spectators, and not if one of its ligands is their like. Any other bond to one counts as another species, and so as another step. Whether such a layer would form, or last at a process's temperature, isn't tested here.", "the_layer_alone_in_rev-vdW-DF2": {"copies_by_their_bonds": {"C to 1 Ir (×3)": 3}}, "known_errors": ["Against 9 binding energies of H, O and small molecules on Ru, Rh and Ir, derived from measurements, the mean absolute error was 0.33 eV (29% of the mean size) in rev-vdW-DF2, 0.49 (43%) in r²SCAN+rVV10, 0.33 (29%) in optB88-vdW and 0.29 (25%) in RPBE. In rev-vdW-DF2, all of them were too strong. RPBE's error is mostly that of NH₃ and two alkanes, which it binds too weakly or not at all. In rev-vdW-DF2, 7 differences between them of over 0.2 eV (0.61 on average) were 25% off, and 100% had the right sign. So rev-vdW-DF2 missed our pass mark (0.2 eV and 25%, with differences under 50% off and 85% right in sign). Trends between faces are barely tested. No measured case had a halogen, a precursor or a large ligand, or was on Mo or a compound.", "That check is of clean faces. Among spectators only two values were checked, water's binding among O on Ru and CO's barrier to burning among O on Rh (with 0.44 of a layer, against the measured 0.5), and the mean absolute error was 0.18 eV (20% of the mean size) in rev-vdW-DF2, 0.33 (37%) in r²SCAN+rVV10, 0.18 (21%) in optB88-vdW and 0.27 (30%) in RPBE. These are too few for a pass.", "A lower arrangement may exist. A fragment that is no step's reactant has seldom had such a start.", "Of 161 random states and tops on covered faces, a search twice as long from another seed found one lower by over 0.1 eV for 29 (18%), by 1.12 eV at most, and only a higher one for 25. It found one for 1 of the 2 that had none.", "In 14 random cases with no spin in the narrower cells, VASP's r²SCAN+rVV10 gave the saddles' heights over their two ends within 0.008 eV of this program's on average (1.0% of their mean size), and 0.04 eV at worst."], "search": "The learned potential PET-MAD relaxed 72 starts, and then 32 changes to the lowest. Some were set aside, as it bonded to a spectator (6 starts); a spectator broke up (2 starts). Another learned potential relaxed the lowest again. DFT relaxed 5 of the proposed structures.", "reaction": "H2O(g) → OH* + 0.5 H2(g)", "its_energy_eV": {"covered": {"rev-vdW-DF2": 0.11, "r²SCAN+rVV10": -0.03, "optB88-vdW": 0.08, "RPBE": 0.72, "range": "0.75 eV, 319% of their mean size (0.14 eV without RPBE)", "signs": "too near zero to tell"}, "clean": {"rev-vdW-DF2": 0.2, "r²SCAN+rVV10": 0.1, "optB88-vdW": 0.18, "RPBE": 0.67}}, "rise_from_the_clean_face_eV": {"rev-vdW-DF2": -0.09, "r²SCAN+rVV10": -0.12, "optB88-vdW": -0.1, "RPBE": 0.05, "range": "0.17 eV, of values near zero (0.03 eV without RPBE)", "signs": "differ, but only by RPBE's"}, "in_rev-vdW-DF2": {"bonded": "O to 1 Ir", "bonded_on_the_clean_face": "O to 2 Ir", "bonds_to_the_slab_Å": {"O1–Ir(s)": [2.01]}, "own_bonds_Å": {"O1–H2": 0.97}, "bader_charge_e": -0.47, "bader_charges_e": {"O1": -1.0, "H2": 0.53}, "work_function_eV": {"the_layer_alone": 4.14, "with_it": 4.28}, "wavenumbers_cm-1": "206 214 340 473 856 3654", "to_the_nearest_spectators_Å": ["H2–C(l) 2.28", "O1–H(l) 2.34", "O1–H(l) 2.35"], "structure_Å": "O1 0.00 0.00 1.86; H2 0.56 0.75 2.13; Ir(s) -0.02 0.01 -0.15; C(l) 1.55 2.80 1.94; H(l) -2.09 -0.88 2.44; H(l) 2.14 -0.90 2.17"}, "run_times": ["a search for a fragment's layers with the learned potential PET-MAD (152 atoms): 3,305 s on 16 vCPUs (AMD EPYC).", "anneals by molecular dynamics, and relaxations with a learned potential, and not DFT (120 atoms): 92 s on one shared H100.", "relaxations with a learned potential, and not DFT, 2 runs (120 to 122 atoms): 2 s each on one shared H100.", "rev-vdW-DF2 relaxation of a slab in our DFT code, 9 runs (120 to 122 atoms): 122 to 205 s each on 16 vCPUs (AMD EPYC).", "rev-vdW-DF2 single point on a slab in our DFT code, with a search for lower electronic states, 4 runs (120 to 122 atoms): 62 to 1,218 s each on 16 vCPUs (AMD EPYC, Intel Xeon).", "a search for a fragment's poses with the learned potential PET-MAD (98 atoms): 75 s on 16 vCPUs (AMD EPYC).", "a search for a fragment's poses among spectators with the learned potential PET-MAD (122 atoms): 423 s on 16 vCPUs (AMD EPYC).", "r²SCAN+rVV10 single point on a slab in our DFT code, with a search for lower electronic states, 2 runs (120 to 122 atoms): 301 to 332 s each on 16 vCPUs (AMD EPYC).", "optB88-vdW single point on a slab in our DFT code, with a search for lower electronic states, 2 runs (120 to 122 atoms): 81 to 458 s each on 16 vCPUs (AMD EPYC, Intel Xeon).", "RPBE single point on a slab in our DFT code, with a search for lower electronic states, 2 runs (120 to 122 atoms): 95 to 102 s each on 16 vCPUs (AMD EPYC).", "rev-vdW-DF2 force constants of an adsorbate by finite differences in our DFT code (122 atoms): 258 s on 16 vCPUs (AMD EPYC)."]}